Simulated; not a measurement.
{"formula": "CaFe2O2(AsO4)2", "space_group": "C2/m", "property": "Bader charges", "method": {"name": "r²SCAN+U (U = 2.5 eV on Fe), with Bader's analysis of the density", "program": "our DFT code", "known_error": "In our tests on over 100 crystals, our DFT code's and VASP's mean charges of an element differed by 0.01 e in the median, and by about 0.3 e at most, in perchlorates, where our DFT code's match a calculation with all the electrons."}, "notes": ["Sites are numbered by element in the order of the structure's list, and are given only where an element's atoms differ by 0.05 e or more.", "A Bader charge is not an oxidation state: in a salt it's usually smaller, and in an alloy it also counts how the atoms share the space.", "Our own script averages the atoms' charges, and gives any maximum of the density on a bond between two like atoms of a non-metal or metalloid to those atoms.", "The remaining notes are on the crystal's structure and ground state.", "In our tests on oxides, the gap in r²SCAN with a U missed measured ones by 0.5 eV on average, and was about as often too wide as too narrow.", "r²SCAN+U can choose the wrong magnetic order, or give one to a crystal that really has none."], "structure": {"cell": {"a": 8.846, "b": 5.886, "c": 7.706, "beta": 113.95}, "sites": [["Ca", "2a", 0, 0, 0], ["Fe", "4f", 0.25, 0.25, 0.5], ["As", "4i", 0.4236, 0, 0.2161], ["O", "4i", 0.1719, 0, 0.5724], ["O", "4i", 0.2721, 0, 0.0043], ["O", "4i", 0.3347, 0, 0.3792], ["O", "8j", 0.0461, 0.2651, 0.2597]], "relaxed_in": "r²SCAN+U (U = 2.5 eV on Fe)", "starting_structure": "a calculated one from the Alexandria database"}, "values": {"mean_charges_e": {"Ca": 1.69, "Fe": 2.0, "As": 2.82, "O": -1.13}, "charges_of_unlike_sites_e": {"O1": -0.84, "O2": -1.2, "O3": -1.24, "O4": -1.19}, "mean_basin_volumes_Å3": {"Ca": 12.5, "Fe": 7.0, "As": 7.7, "O": 14.1}}, "ground_state": {"method": "r²SCAN+U", "program": "our DFT code", "energy_above_hull_meV_per_atom": 156, "magnetic_order": "antiferromagnetic"}, "notes_on_the_results": {"notes": ["The remaining notes are on the crystal's structure and ground state.", "Another structure of this formula, one from the Materials Project in space group Cccm, lies 18 meV per atom below the crystal."]}, "run_times": {"this_property": ["Our DFT code, r²SCAN+U single point with Bader charges (30 atoms, 128 k-points, spin-polarised): 79 s on 16 vCPUs (AMD EPYC)."]}}